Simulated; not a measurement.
{"formula": "Mn3Fe2Ge3O12", "space_group": "Ia-3d", "property": "Bader charges", "method": {"name": "r²SCAN+U (U = 1.7 eV on Mn and 2.5 eV on Fe), with Bader's analysis of the density", "program": "our DFT code", "known_error": "In our tests on over 100 crystals, our DFT code's and VASP's mean charges of an element differed by 0.01 e in the median, and by about 0.3 e at most, in perchlorates, where our DFT code's match a calculation with all the electrons."}, "notes": ["A Bader charge is not an oxidation state: in a salt it's usually smaller, and in an alloy it also counts how the atoms share the space.", "Our own script averages the atoms' charges, and gives any maximum of the density on a bond between two like atoms of a non-metal or metalloid to those atoms.", "The remaining notes are on the crystal's structure and ground state.", "In our tests on oxides, the gap in r²SCAN with a U missed measured ones by 0.5 eV on average, and was about as often too wide as too narrow.", "r²SCAN+U can choose the wrong magnetic order, or give one to a crystal that really has none."], "values": {"mean_charges_e": {"Mn": 1.59, "Fe": 1.99, "Ge": 2.42, "O": -1.34}, "mean_basin_volumes_Å3": {"Mn": 10.2, "Fe": 7.4, "Ge": 7.8, "O": 12.7}}, "structure": {"cell": {"a": 12.104}, "sites": [["Mn", "24c", 0.125, 0, 0.25], ["Fe", "16a", 0, 0, 0], ["Ge", "24d", 0.375, 0, 0.25], ["O", "96h", 0.0304, 0.0544, 0.6539]], "relaxed_in": "r²SCAN+U (U = 1.7 eV on Mn and 2.5 eV on Fe)", "starting_structure": "a measured one from the Crystallography Open Database"}, "ground_state": {"method": "r²SCAN+U", "program": "our DFT code", "energy_above_hull_meV_per_atom": 16, "magnetic_order": "ferrimagnetic"}, "run_times": {"this_property": ["Our DFT code, r²SCAN+U single point with Bader charges (80 atoms, 4×4×4 k-mesh, spin-polarised): 3.1 min on 16 vCPUs (AMD EPYC)."]}}